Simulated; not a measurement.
{"property": "migration barrier of a dopant or an impurity", "host": "Ta", "host_structure": "bcc", "guest": "Mn", "defect": "Mn on a site of Ta, paired with a vacancy of Ta", "definition": "The highest point of the lowest path that was found on which the guest can travel without end in at least one direction, counted from the defect's lowest form (a form is a relaxed local minimum). As for diffusion in equilibrium, the path needn't pass through that form, though a guest that starts there has to get out of it first. Only paths on which the vacancy stays within 4.7 Å of the guest's site count, so the path has any way that the vacancy needs round the guest as well as their exchange. It leaves out the energy to form the vacancy.", "method": "Plane-wave PAW DFT in our DFT code, on the host's r²SCAN lattice, with the supercell fixed and all atoms free. Forms were relaxed from many starts and joined by climbing-image elastic bands, in r²SCAN at 420 eV, in 128 sites with 2×2×2 k-points. In all it took 9 relaxations and 10 bands in r²SCAN. r²SCAN's barrier is from single points on the deciding structures, at 520 eV with 4×4×4 k-points. The moments were free, from one start in which none was reversed. There is no zero-point, thermal, spin–orbit or added dispersion term.", "known_errors": "r²SCAN missed 10 measured activation energies of solutes in Cu and Al by 0.23 eV on average (at worst 0.56 too low). No other host was checked. The search can miss a lower form or path. A second one, with other random starts and twice the effort, moved 3 of 97 barriers by over 0.1 eV. VASP, on the same structures, came within 0.02 eV of 18 r²SCAN barriers of closed-shell defects in hosts with a gap, on average, and 0.11 at worst.", "migration_barrier_eV": {"r2SCAN": 1.09}, "r2SCAN_barrier_is_for_travel": "in all three dimensions", "highest_hop_in_which_the_guest_moves": {"top_over_the_lowest_form_eV": {"r2SCAN": 1.09}, "top_over_its_own_lower_end_in_r2SCAN_as_relaxed_eV": 0.84}, "diffusion_by_thermal_vacancies": {"about": "The activation energy is the formation energy, less the binding (positive if they attract), plus the migration barrier, all in r²SCAN.", "r2SCAN_vacancy_formation_eV": 3.05, "r2SCAN_binding_of_the_lowest_pair_eV": 0.26, "r2SCAN_activation_energy_eV": 3.87}, "directions": {"about": "These are r²SCAN's as relaxed, and those by extent count from form A. Directions and planes are in the conventional cell, and stand for their equivalents, which together may span more dimensions than one path does. All but the lowest had a lighter search, and so are upper bounds.", "r2SCAN_barriers_by_extent_of_travel_eV": {"in all three dimensions": 1.1}}, "path": {"about": "Structures and energies here are r²SCAN's as relaxed, before the final single points, and energies count from form A. A letter stands for all of a form's copies by symmetry, and a hop may be taken either way. Up to five of the lowest forms are listed, with those on the path. Other atoms than those named may lie well off their sites.", "forms": {"A": {"r2SCAN_energy_eV": 0.0, "is": "Mn on a site of Ta, with a site of Ta empty 3.3 Å from its own. Nearest to the guest are 8 Ta at 2.77 to 2.85 Å and 5 Ta at 3.18 to 3.27 Å."}, "B": {"r2SCAN_energy_eV": 0.26, "is": "Mn on a site of Ta, with a site of Ta empty 2.9 Å from its own. Nearest to the guest are 7 Ta at 2.83 to 2.88 Å and 6 Ta at 3.19 to 3.31 Å."}, "C": {"r2SCAN_energy_eV": 0.31, "is": "Mn on a site of Ta, with a site of Ta empty 4.7 Å from its own. Nearest to the guest are 8 Ta at 2.84 to 2.90 Å and 6 Ta at 3.28 to 3.32 Å."}}, "hops": [{"hop": 1, "between": ["B", "A"], "largest_moves": "Ta by 2.5 Å", "r2SCAN_energies_along_it_eV": [0.26, 0.42, 0.7, 0.89, 0.67, 0.23, 0.0]}, {"hop": 2, "between": ["B", "B"], "largest_moves": "Mn by 2.9 Å", "r2SCAN_energies_along_it_eV": [0.26, 0.46, 0.91, 1.1, 1.06, 0.68, 0.39, 0.26], "is_the_highest": true}], "a_sequence_of_hops_that_repeats": [1, 2, 1], "at_the_highest_saddle": "Nearest to the guest are 6 Ta at 2.77 to 2.78 Å and at least 6 Ta at 3.43 Å."}, "r2SCAN_as_relaxed_by_sites_in_the_supercell_eV": {"128": 1.1}, "structures": {"about": "The cells are the host's r²SCAN ones. The atoms are those within 4.5 Å of the guest, in Å from it, as r²SCAN relaxed them. The saddle needn't lie beside the lowest form.", "space_group": "Im-3m (229)", "conventional_cell_ang": [[3.305, 0.0, 0.0], [0.0, 3.305, 0.0], [0.0, 0.0, 3.305]], "supercell_ang": [[0.0, 13.219, 0.0], [13.219, 0.0, 0.0], [0.0, 0.0, -13.219]], "lowest_form": ["Mn 0.00 0.00 0.00", "Ta -1.51 -1.64 1.64", "Ta -1.51 -1.64 -1.64", "Ta -1.51 1.64 -1.64", "Ta -1.51 1.64 1.64", "Ta 1.84 -1.54 -1.54", "Ta 1.84 1.54 1.54", "Ta 1.85 -1.54 1.54", "Ta 1.85 1.54 -1.54", "Ta -3.18 0.00 0.00", "Ta 0.14 0.00 -3.27", "Ta 0.14 -3.27 0.00", "Ta 0.14 3.27 0.00", "Ta 0.14 0.00 3.27"], "highest_saddle": ["Mn 0.00 0.00 0.00", "Ta 0.79 -2.54 -0.80", "Ta 0.79 0.80 2.54", "Ta 2.54 -0.79 0.79", "Ta -0.80 2.54 0.79", "Ta -2.54 0.79 -0.80", "Ta -0.80 -0.79 -2.54", "Ta 2.37 2.37 0.74", "Ta 0.74 -2.37 2.37", "Ta 2.37 -0.74 -2.37", "Ta -0.74 2.37 -2.37", "Ta -2.37 0.74 2.37", "Ta -2.37 -2.37 -0.74", "Ta -2.40 -2.40 2.40", "Ta 2.40 2.40 -2.40", "Ta -0.82 -0.81 4.20", "Ta 4.20 0.82 -0.82", "Ta -0.82 -4.20 0.81", "Ta -4.20 -0.81 0.81", "Ta 0.81 0.82 -4.20", "Ta 0.81 4.20 -0.82"]}, "warnings_in_any_run_including_those_set_aside": {"cutoff_below_recommended": "The cutoff of 420 eV is below the recommended 500 eV."}, "run_times": ["a stretch of the search, which is many r²SCAN relaxations and elastic bands, in our DFT code, 3 runs (127 atoms): 1,453 to 6,930 s each on 32 vCPUs (AMD EPYC).", "r²SCAN single point, at the higher cutoff and on the finer mesh, in our DFT code, 8 runs (127 atoms): 535 to 786 s each on 32 vCPUs (AMD EPYC, Intel Xeon).", "r²SCAN relaxation and single point of a cell without the pair, in our DFT code, 2 runs (127 to 128 atoms): 562 to 767 s each on 16 vCPUs (AMD EPYC).", "r²SCAN relaxation and single point of a cell without the pair, in our DFT code, 2 runs (128 atoms): 726 to 976 s each on 32 vCPUs (AMD EPYC, Intel Xeon)."]}